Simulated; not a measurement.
{"formula": "Na2ClF6", "space_group": "P2_1/c", "property": "magnetic ground state among collinear orders", "method": {"name": "r²SCAN", "program": "dft", "known_error": "On insulators without a U in our tests, it told rightly whether a magnet has a net moment or is an antiferromagnet in 124 of 135, missed measured ordered moments by 0.4 μB on average, and gave an order to 9 of 22 that really have none. Its competing phases and elements may have used any of our builds. Put on one zero, their energies agreed within 0.13 meV per atom in nine of ten, but about one magnetic run in fifty ended in another state."}, "notes": ["The moments are spins alone, and a site's is that within a sphere whose radius is about 0.4 of its atom's shortest bond.", "A label such as F3 counts that element's sites, in the structure's order."], "caution": "Some of these results are doubtful; see the notes after them.", "values": {"magnetic_order": "antiferromagnetic", "kind_of_order_is_decided_in_this_method": false, "net_moment_μB_per_formula_unit": 0.0, "site_moments_μB": {"Cl": [0.25, -0.25], "F3": [0.26, -0.26]}, "list_of_orders": [{"order": "the ground state's order (spins opposed in all of the F3–F3 pairs at 3.11 Å and all at 3.87 Å)", "energy_meV_per_magnetic_atom": -0.4}, {"order": "spins opposed in all of the F3–F3 pairs at 3.11 Å and none at 3.87 Å", "energy_meV_per_magnetic_atom": -0.3}, {"order": "spins opposed in none of the F3–F3 pairs at 3.11 Å and all at 3.87 Å", "energy_meV_per_magnetic_atom": 0.0}, {"order": "parallel spins", "energy_meV_per_magnetic_atom": 0}]}, "structure": {"cell": {"a": 5.902, "b": 5.573, "c": 8.476, "beta": 117.28}, "sites": [["Na", "4e", 0.3433, 0.1076, 0.7928], ["Cl", "2a", 0, 0, 0], ["F", "4e", 0.0519, 0.0547, 0.2217], ["F", "4e", 0.1947, 0.7373, 0.0709], ["F", "4e", 0.3839, 0.1964, 0.0718]], "relaxed_in": "r²SCAN", "starting_structure": "a calculated one from the Alexandria database"}, "ground_state": {"method": "r²SCAN", "program": "dft", "energy_above_hull_meV_per_atom": 100}, "notes_on_the_results": {"notes": ["By their coarse meshes of k-points, the list's energies can be several meV off.", "The magnetic order is undecided, since the lowest states are too close to rank with confidence. One of them has a net moment of 1.0 μB per formula unit, and the values are for another. Spins are parallel out to 2.33 Å, and opposed in all of the F3–F3 pairs at 3.11 Å and in all at 3.87 Å. The spins form (100) layers 1.2 to 2.0 Å apart, three up and three down.", "This is the lowest state found from 20 collinear starts. The list's distances and energies, per magnetic atom, are from rougher runs with fewer k-points, on the structure relaxed from parallel spins. With the full k-points, and relaxed only where that promised a gain, this state lies 0.4 meV per magnetic atom below parallel spins. Relaxing this order promised next to no gain, so its structure is the one to which the parallel start relaxed. The gap depends on the order: in r²SCAN and on the same k-points, another state, with a net moment of 1.0 μB per formula unit, has a gap that is 0.16 eV narrower. The list leaves out the state without moments, which lies at +92. The atoms that count as magnetic here are all of the Cl and 1/3 of the F.", "Where a spin is spread over several atoms, as here, the gap in r²SCAN was typically about half of HSE06's in our tests."]}}